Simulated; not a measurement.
{"formula": "Zr3CP", "space_group": "Cmcm", "property": "optical response and colour of a metal", "method": {"name": "r²SCAN", "program": "dft", "known_error": "In our tests on 21 metals, its reflectance near 633 nm missed the measured one by 4 percentage points in the median, but by 19 to 28 in copper, TiN and AuAl₂, and in an earlier test by 38 in VN."}, "notes": ["The spectrum is that of independent particles, without local fields or spin–orbit coupling. The free electrons' damping isn't calculated, but taken as 0.1 eV. The transitions between bands are smeared by 0.1 eV, and their lifetimes, which would smooth peaks and dips, are left out.", "A reflectance is a flat surface's at normal incidence, and the colour is that of its mirror reflection in daylight. They and ε are means over polarisations. The film is free-standing and has that mean ε, and the sunlight is AM1.5G. The sphere is far smaller than the wavelength, and a value for a range is a mean over photon energy.", "The lowest plasmon is taken as the first energy at which ε₁ rises through zero with an ε₂ under 2, or under 5 if that zero is sharp. The strongest peak of energy loss can lie far higher. Over 8 eV ε₁ often grazes zero, so the plasmon can be many eV wide, and another zero could have counted. Its energy hasn't been tested against measurement."], "values": {"unscreened_plasma_energy_of_free_electrons_eV": 3.17, "least_unscreened_plasma_energy_over_polarisations_eV": 2.66, "polarisation_of_plasmon_and_onset": "along a", "lowest_plasmon_eV": 19.01, "interband_onset_eV": null, "reflectance_percent": {"450 nm": 44, "550 nm": 48, "633 nm": 51, "650 nm": 51}, "permittivity_at_633_nm": {"ε1": 2.1, "ε2": 19}, "interband_ε2": {"0.5 eV": 34, "0.75 eV": 29, "1 eV": 32, "1.25 eV": 28, "1.5 eV": 25, "2 eV": 18, "3 eV": 12, "5 eV": 8.9}, "colour_CIELAB": {"L*": 75, "a*": 2, "b*": 4, "C*": 4}, "sunlight_absorbed_by_an_opaque_piece_percent": 48, "daylight_through_a_10_nm_film_percent": 28, "width_of_hyperbolic_range_eV": 0.0, "absorption_of_a_small_sphere_in_water_um2_per_um3": {"400 to 700 nm": 16, "700 to 1350 nm": 5.1}, "mean_interband_ε2_from_800_to_2500_nm": 29}, "structure": {"cell": {"a": 3.48, "b": 11.048, "c": 8.671}, "sites": [["Zr", "4c", 0, 0.0654, 0.25], ["Zr", "8f", 0, 0.3674, 0.058], ["C", "4a", 0, 0, 0], ["P", "4c", 0, 0.7467, 0.25]], "relaxed_in": "r²SCAN", "starting_structure": "a calculated one, made by putting other elements into a structure from the Materials Project or the Crystallography Open Database and relaxing it with the learned potential PET-OMat"}, "ground_state": {"method": "r²SCAN", "program": "dft", "energy_above_hull_meV_per_atom": 0, "magnetic_order": "none"}, "notes_on_the_results": {"notes": ["The free electrons' plasma energy is 3.17 eV (4.0 along a, 2.7 along b and 2.7 along c). The plasmon is given for light polarised along a, where the crystal conducts best. That polarisation's ε₁ first rises through zero at 0.89 eV, but with an ε₂ of 27 that is too damped to count as a plasmon. The lowest zero that is sharp, or has little loss, is the plasmon at 19.01 eV.", "For light polarised along a, the ε₂ of the transitions between bands is already over 1 at 0.3 eV, the lowest energy that is looked at, so no onset is given. A clear window, in which it stays under 1 just above the plasmon, is looked for only where the plasmon lies under 5 eV.", "At 633 nm, depending on the polarisation, it reflects 49% along a, 54% along b and 48% along c, a contrast of 7 points by the unrounded values.", "The absorption of a small sphere of it in water has no strong, clear peak between 0.5 and 5 eV, but rises to 45 μm² per μm³ by 5 eV. The sphere's plasmon needs ε₁ near −3.5 and a small ε₂.", "From 6.54 eV to 7.03 eV, ε₁ is negative for one polarisation and positive for another, and that is the widest of several such stretches. But to count as hyperbolic it has to be larger in size than ε₂ in both, and no such range is 0.05 eV wide. Within that stretch it comes nearest at 6.72 eV, where ε is 0.57 + 8.4i along a, −0.09 + 9.1i along b and −1.6 + 9.7i along c."]}, "run_times": {"this_property": ["r²SCAN single point with independent-particle optics (10 atoms, 432 k-points, 216-point k-mesh for the optics, 126 bands, k·p interpolation between the k-points): 85 s on 4 vCPUs (AMD EPYC)."]}}